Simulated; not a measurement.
{"formula": "Cs2PtI6", "space_group": "Fm-3m", "property": "relaxed structure and formation energy", "method": {"name": "r²SCAN+rVV10", "program": "our DFT code", "known_error": "On compounds with a large volume per atom in our tests, it missed measured formation enthalpies by 0.06 eV per atom and volumes by 1.7% on average. Its competing phases and elements may have used one too. Put on one zero, their energies agreed within 0.13 meV per atom in nine of ten, but about one magnetic run in fifty ended in another state."}, "notes": ["A learned potential took the relaxation's first steps, and DFT finished it. No distortion of lower symmetry was looked for, except any that an order of spins or orbitals brings, so the crystal may be unstable against one.", "The values with spin–orbit coupling rest on a further run, with no atom moved. All the others leave it out. In our tests on six compounds, our DFT code and VASP differed by 0.01 eV per atom on average in the coupling's effect on the formation energy.", "The hull is built from a list of measured and predicted phases of these elements, in the same method. Most of those were relaxed by a learned potential and then loosely by DFT, which in a few left the potential's cell as it was.", "In our tests the cohesive energies of 22 transition metals missed by 0.4 eV per atom on average, and a compound carries its elements' errors in proportion.", "The formation energy is relative to bcc Cs, fcc Pt and solid I₂."], "caution": "Some of these results are doubtful; see the notes after them.", "structure": {"cell": {"a": 11.329}, "sites": [["Cs", "8c", 0.25, 0.25, 0.25], ["Pt", "4a", 0, 0, 0], ["I", "24e", 0.2378, 0, 0]], "relaxed_in": "r²SCAN+rVV10", "before_relaxation": {"source": "a measured one from the Crystallography Open Database", "space_group": "Fm-3m", "cell": {"a": 11.361}, "sites": [["Cs", "8c", 0.25, 0.25, 0.25], ["Pt", "4a", 0, 0, 0], ["I", "24e", 0.2353, 0, 0]]}}, "values": {"formation_energy_eV_per_atom": -0.971, "energy_above_hull_meV_per_atom": 0, "cohesive_energy_eV_per_atom": 2.79, "band_gap_eV": 0.56, "gap_is_direct": false, "least_direct_gap_eV": 0.6, "density_g_per_cm3": 5.58, "volume_Å3_per_atom": 40.39, "magnetic_order": "none", "formation_energy_with_spin_orbit_eV_per_atom": -0.956, "band_gap_with_spin_orbit_eV": 0.47, "least_direct_gap_with_spin_orbit_eV": 0.65, "dimensions_of_bonding": 3, "is_polar": false, "nearest_neighbours_Å": {"Pt–I": 2.69, "Cs–I": 4.01}, "neighbours": {"Cs": "12 I at 4.01 Å [CsI₁₂ cuboctahedron]", "Pt": "6 I at 2.69 Å [PtI₆ octahedron]", "I": "1 Pt at 2.69 Å and 4 Cs at 4.01 Å"}, "lowest_mixture_of_other_formulas": [{"formula": "PtI3", "space_group": "C2/c", "share_of_atoms": 0.444, "formation_energy_eV_per_atom": -0.183, "structure_is_from": "the Materials Project"}, {"formula": "CsI", "space_group": "Pm-3m", "share_of_atoms": 0.333, "formation_energy_eV_per_atom": -1.802, "structure_is_from": "the Materials Project"}, {"formula": "CsI3", "space_group": "Pnma", "share_of_atoms": 0.222, "formation_energy_eV_per_atom": -0.954, "structure_is_from": "the Materials Project"}], "energy_above_that_mixture_meV_per_atom": -77}, "measured": ["Measured at an unlisted temperature: a = 11.361 Å (Inorganica Chimica Acta 64, 131, 1982; COD 1530777). The relaxed volume is 0.8% smaller. In the measured cell, the relaxed fractional coordinates put every atom within 0.03 Å of its measured place.", "The measured optical gap is 1.3 eV, at an unstated temperature, from a Tauc plot, on a powder, taken here to be of the form with space group Fm-3m (Raj et al., Dalton Transactions, 2025).", "The measured highest infrared-active phonon that isn't an LO mode is 180 cm⁻¹, by far-infrared spectroscopy, on a powder (Raj et al., Dalton Transactions, 2025).", "Measured: band gap 1.3 eV (powder, experimental gap).", "Measured: volume 38.59 Å³/atom (diffraction).", "Measured: volume 40.73 Å³/atom (diffraction)."], "notes_on_the_results": {"notes": ["With a gap as narrow as this crystal's, r²SCAN+rVV10 can put the wrong valley lowest, as it does in Ge.", "Learned potentials relaxed some other structures of this formula and put them higher, and DFT didn't calculate them, so one may still be lower.", "The relaxed crystal is itself among the listed phases, one from the Materials Project, and the Materials Project or the COD lists a sample in its space group.", "No moments survive from a start with parallel spins.", "The band gap is indirect, from Γ to X. The least direct gap lies at X.", "Spin–orbit coupling changes the gap little, and narrows the direct gaps little on average, so the bands are taken not to be inverted by it.", "In our tests on compounds of Rh, Ir, Pd, Pt or Au with oxygen or a halogen, so narrow a gap in r²SCAN+rVV10 was typically 45 to 65% narrower than HSE06's, which may itself be too wide."]}, "run_times": {"relaxation_and_ground_state": ["Our DFT code, r²SCAN+rVV10 single point, 3 runs (9 atoms): from 8 s (3×3×3 k-mesh) to 14 s (3×3×3 k-mesh, spin-polarised) on 4 vCPUs (AMD EPYC), summing to 32 s.", "Our DFT code, r²SCAN+rVV10 relaxation (9 atoms, 4×4×4 k-mesh, 5 steps): 19 s on 4 vCPUs (AMD EPYC).", "Our DFT code, r²SCAN+rVV10 relaxation (9 atoms, 5×5×5 k-mesh, 2 steps): 6 s on 16 vCPUs (AMD EPYC).", "Our DFT code, r²SCAN+rVV10 single point with band energies, 3 runs (9 atoms, 4×4×4 k-mesh): from 11 s (bands at 12 k-points) to 20 s (bands at 33 k-points) on 4 vCPUs (AMD EPYC), summing to 43 s.", "Our DFT code, r²SCAN+rVV10+SOC single point with band energies, 2 runs (9 atoms, 3×3×3 k-mesh): 9 s (with a search for the band edges over many further k-points) and 10 s (bands at 8 k-points) on 16 vCPUs (AMD EPYC).", "Together these used 13 vCPU-minutes."]}}